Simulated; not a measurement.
{"step": "Hf(cyclo[CCHCHCHCH])(NH)Cl* → Hf(NH)Cl* + cyclo[CCHCHCHCH]*", "face": "HfN(100)", "about": "Part of a network of reactions for the thermal atomic layer deposition of HfN on itself. The slab was cut from the crystal at rev-vdW-DF2's lattice (a = 4.529 Å), and is 6.9 Å thick, with its lowest 50% of atoms held and Hf and N outermost. In rev-vdW-DF2 it had the lowest surface energy of 6 endings with the film's own formula, of 6 low-index faces that aren't polar, each in its smallest cell. In rev-vdW-DF2's tests of this slab with Cl, CO and an adatom, a finer k-mesh than the energies' moved an energy of adsorption by up to 0.02 eV (1.1%), a wider cell (where the site was the same) by 0.01 eV (0.6%), and more held layers by 0.07 eV (3.0%), where the percentages are of those energies' mean size. Its low work function can bring the program's warning of density in the vacuum, but 7.5 Å more vacuum moved the energies of NH₃, NH₂ and Br by at most 0.001 eV (0.1% of their binding). Vibrations are taken on a rigid slab, so by the reduced mass the stretch of a bond to one of its N, other than H's, can be a quarter or more too low.", "method": "Plane-wave PAW DFT in our DFT code. rev-vdW-DF2 made the structures and vibrations, from starts that learned potentials proposed, and r²SCAN+rVV10, optB88-vdW and RPBE are single points on those structures. optB88-vdW is close kin to rev-vdW-DF2, so their agreement shows little, and RPBE has no dispersion, so it binds large fragments too weakly. A star marks what is adsorbed. Each fragment is alone in its cell on a clean face, where a film that grows is crowded and rough. Energies are electronic, with no zero-point energy unless they say so. The slab is Hf40N40, with its lowest 40 atoms held, in a cell of 1.03 nm² by 25 Å, with a dipole correction. Its k-mesh is 2×2 shifted for structures and 3×3 for energies, which are extrapolated from a Gaussian smearing of 0.2 eV. Each energy had a search for lower electronic states. rev-vdW-DF2's also tested for a magnet, and the other methods have spin only where it found one. Wavenumbers are with the slab held still, so by the reduced mass the stretch of a bond to one of its atoms is too low, by up to about half where that atom is much the lighter. Reactants and products are each at their lowest found, and apart, from runs that aren't among those timed here. Atoms count as bonded within 1.22 times the sum of their covalent radii plus 0.1 Å, and hollows of different stacking aren't told apart.", "search": "The learned potential PET-MAD began 32 scans, and refined the lowest, which it also tried at 24 other places. Another learned potential climbed from 32 copies of the lowest tops. DFT tried 2 of the lowest paths, and a lower one may exist. Moves between sites and conformers are taken to be faster than the step. One calculator jumped between all these structures, which is the likely cause of any warning on its trajectory's energy.", "known_errors": ["Against 15 barriers of small molecules on Ru, Rh, Ir and NiAl, derived from measurements (three are those of functionals that match molecular beams, one of them RPBE), the mean absolute error was 0.41 eV (46% of the mean size) in rev-vdW-DF2, 0.50 (55%) in r²SCAN+rVV10, 0.35 (39%) in optB88-vdW and 0.16 (18%) in RPBE. On average rev-vdW-DF2 put the 7 from the gas 0.56 eV (77%) too low, the 5 splittings on the surface 0.29 eV (31%) too low and the 3 recombinations 0.28 eV (22%) too high. In rev-vdW-DF2, 29 differences between them of over 0.2 eV (0.87 on average) were 58% off, and 86% had the right sign. So rev-vdW-DF2 missed our pass mark (0.2 eV and 25%, with differences under 50% off and 85% right in sign). RPBE met it. Trends between faces are barely tested. No measured case had a halogen, a precursor or a large ligand, or was on Mo or a silicide.", "In all 26 whole reactions that were checked against tabulated enthalpies (of metal halides, carbonyls and RuO₄), all four methods put the way from the gaseous precursor to the film too far uphill, by a mean 1.6 to 1.9 eV a molecule (47% to 57% of the mean size). Their spread doesn't show this error, and how it's shared among the steps is unknown.", "A random 162 steps were searched again on PET-MAD alone, about three times as hard and from another seed. In rev-vdW-DF2 its top was over 0.1 eV lower (about 14% of a typical barrier) in 24, and that much higher in 11. Only 10 of the lower ones were converged saddles that lead to the products, and those were at most 0.5 eV lower.", "As a test of the program alone, VASP made r²SCAN+rVV10 single points on the same structures for 1099 steps of smaller fragments without spin. Its barriers differed from our DFT code's by a mean 0.004 eV (0.6% of their mean size), and by at most 0.03."], "outcome": "The top is a saddle that was converged on DFT's forces, with a negative curvature along its mode. DFT relaxations from its two sides gave the structures before and after it. Those could stop at 0.05 eV/Å, so either may be a shelf and no true minimum. It's the highest point of a path of several stages, not all of which DFT followed.", "reaction_energy_eV": {"rev-vdW-DF2": 1.18, "r²SCAN+rVV10": 1.08, "optB88-vdW": 1.05, "RPBE": 1.31, "range": "0.26 eV, 23% of their mean size (0.13 eV without RPBE)", "signs": "agree"}, "in_rev-vdW-DF2": {"apart": {"Hf(cyclo[CCHCHCHCH])(NH)Cl*": "Hf to 4 Hf and 1 N; C to 1 Hf; Cl to 1 Hf; N to 1 Hf", "Hf(NH)Cl*": "Hf to 4 Hf and 1 N; Cl to 1 Hf; N to 1 Hf", "cyclo[CCHCHCHCH]*": "C to 1 Hf (×3)"}, "along_the_path": {"before": {"eV_against_the_top_on_the_structures_mesh": -0.04, "parting_Hf1–C5_Å": 2.48, "bonded": "Hf to 2 Hf; C to 1 Hf (×2); Cl to 1 Hf; N to 1 Hf"}, "top": {"eV_against_the_top_on_the_structures_mesh": 0.0, "parting_Hf1–C5_Å": 2.45, "bonded": "Hf to 3 Hf and 1 N; C to 1 Hf (×3); Cl to 1 Hf; N to 1 Hf"}, "after": {"eV_against_the_top_on_the_structures_mesh": -1.13, "parting_Hf1–C5_Å": 3.89, "bonded": "Hf to 4 Hf and 1 N; C to 1 Hf (×3); Cl to 1 Hf; N to 1 Hf"}}, "at_the_top": {"bonds_to_the_slab_Å": {"Hf1–N(s)": [2.76], "Hf1–Hf(s)": [2.86, 3.29, 3.7], "C2–Hf(s)": [2.37], "C3–Hf(s)": [2.84], "C9–Hf(s)": [2.85], "Cl11–Hf(s)": [2.71], "N12–Hf(s)": [2.13]}, "own_bonds_Å": {"C2–C3": 1.42, "Hf1–C5": 2.45, "C3–C5": 1.47, "Hf1–C7": 2.83, "C5–C7": 1.43, "C2–C9": 1.45, "C7–C9": 1.41, "Hf1–Cl11": 2.52, "Hf1–N12": 1.98}, "bader_charge_e": -1.56, "bader_charges_e": {"Hf1": 1.52, "C2": -0.39, "C3": -0.19, "C5": -0.31, "C7": -0.14, "C9": -0.18, "Cl11": -0.74, "N12": -1.48}, "work_function_eV": {"clean": 2.87, "with_it": 3.39}, "d_band_centre_of_the_bonded_atoms_when_clean_eV": 1.44, "largest_move_of_a_slab_atom_Å": 0.3, "wavenumbers_cm-1": "5 64 71 85 110 128 147 164 169 188 216 256 278 379 443 576 612 618 625 637 666 719 788 817 834 956 985 1035 1069 1124 1252 1263 1353 1366 2878 2987 2995 3049 3406"}}, "doubts": ["Some of these results are doubtful; see the notes after them."], "notes_on_the_results": {"doubts": ["On a rigid slab the saddle has no imaginary mode, so its lowest one is left out of the rates."]}, "run_times": ["a search for a fragment's poses with the learned potential PET-MAD (93 atoms): 759 s on 16 vCPUs (AMD EPYC).", "a search for a step's saddles with the learned potential PET-MAD (93 atoms): 3,134 s on 16 vCPUs (Intel Xeon).", "rev-vdW-DF2 search for a saddle and its ends in our DFT code, with the learned potential PET-MAD choosing the steps, 2 runs (93 atoms): 549 to 7,187 s each on 16 vCPUs (AMD EPYC).", "rev-vdW-DF2 relaxation of a slab in our DFT code (80 atoms): 41 s on 16 vCPUs (AMD EPYC).", "rev-vdW-DF2 single point on a slab in our DFT code, with a search for lower electronic states, 3 runs (80 to 93 atoms): 50 to 641 s each on 16 vCPUs (AMD EPYC, Intel Xeon).", "r²SCAN+rVV10 single point on a slab in our DFT code, with a search for lower electronic states, 2 runs (80 to 93 atoms): 185 to 243 s each on 16 vCPUs (AMD EPYC).", "optB88-vdW single point on a slab in our DFT code, with a search for lower electronic states, 2 runs (80 to 93 atoms): 68 to 143 s each on 16 vCPUs (AMD EPYC).", "RPBE single point on a slab in our DFT code, with a search for lower electronic states, 2 runs (80 to 93 atoms): 60 to 103 s each on 16 vCPUs (AMD EPYC, Intel Xeon).", "searches for saddles and their ends with a learned potential, and not DFT (93 atoms): 43 s on one shared H100.", "rev-vdW-DF2 force constants of an adsorbate by finite differences in our DFT code, 3 runs (93 atoms): 864 to 1,611 s each on 16 vCPUs (AMD EPYC, Intel Xeon)."]}